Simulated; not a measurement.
{"formula": "Sm2Re3Si5", "space_group": "P4/mnc", "property": "electric field gradients and quadrupole couplings", "method": {"name": "r²SCAN", "program": "our DFT code", "known_error": "In our tests on 74 crystals, 83 quadrupole couplings of various elements lay typically 10% from the measured ones, and within 25% four times in five, though small ones can be far off."}, "notes": ["The gradients are for atoms at rest. Vzz is the tensor's principal value of largest size. A coupling is the size of eQVzz/h, for the isotope's tabulated quadrupole moment Q (Stone, IAEA, INDC(NDS)-0833, 2021). A site's number counts its element's sites in the structure's order. The gradients are calculated with harder PAW data than usual, which can change the gradients at elements other than Re by about a tenth.", "Spin–orbit coupling is left out, which can move the gradients at and beside Re. In our tests it moved some heavy elements' by next to nothing, and Bi's in Bi₂Se₃ by over half.", "In our tests on five metals of lanthanides with 4f in the core, each relaxed in both codes, our DFT code's and VASP's gradients at atoms other than the lanthanide and Pt differed by up to a quarter, and small ones and their asymmetries by more.", "Any hyperfine field from the 4f moments of Sm is left out.", "The remaining notes are on the crystal's structure and ground state.", "Sm is calculated as trivalent, with its 4f electrons held in the core, so their moment and levels are left out. Its PAW file is pslibrary's, regenerated with an added f projector that was set by agreement with VASP.", "The ground state's values with spin–orbit coupling are our DFT code's without it, plus the changes that VASP finds in r²SCAN, since our DFT code can't add it with our PAW files that hold 4f electrons in the core."], "caution": "Some of these results are doubtful; see the notes after them.", "structure": {"cell": {"a": 10.979, "c": 5.622}, "sites": [["Sm", "8h", 0.0777, 0.2371, 0], ["Re", "4d", 0, 0.5, 0.25], ["Re", "8h", 0.3519, 0.625, 0], ["Si", "4e", 0, 0, 0.2593], ["Si", "8g", 0.1716, 0.6716, 0.25], ["Si", "8h", 0.1845, 0.4759, 0]], "relaxed_in": "r²SCAN", "starting_structure": "a calculated one from the Materials Project"}, "values": {"sites": {"Sm": {"Vzz_1e21_V_per_m2": null}, "Re1": {"Vzz_1e21_V_per_m2": -4.57, "asymmetry": 0.01, "Vzz_axis": "along c", "isotope": "187Re", "quadrupole_coupling_size_MHz": 214, "highest_NQR_line_MHz": 64.3}, "Re2": {"Vzz_1e21_V_per_m2": -13.9, "asymmetry": 0.73, "Vzz_axis": "at right angles to c (towards a neighbouring Si)", "isotope": "187Re", "quadrupole_coupling_size_MHz": 654, "highest_NQR_line_MHz": 181}, "Si1": {"Vzz_1e21_V_per_m2": 4.26, "asymmetry": 0.0}, "Si2": {"Vzz_1e21_V_per_m2": 5.66, "asymmetry": 0.42}, "Si3": {"Vzz_1e21_V_per_m2": -4.31, "asymmetry": 0.2}}}, "ground_state": {"method": "r²SCAN", "program": "our DFT code", "energy_above_hull_meV_per_atom": 0, "magnetic_order_without_4f_moments": "none"}, "notes_on_the_results": {"notes": ["In 10²¹ V/m², Vzz comes out as +10.9 (asymmetry 0.13) at Sm. That isn't given as a value, since the 4f electrons are frozen as a round shell, which leaves out their own gradient.", "By Löwdin's projections, Re1's d orbitals hold 6.20 electrons, and dxy + dx²−y² − (dxz + dyz)/2 − dz² is +0.21, with z along the axis of Vzz; Re2's d orbitals hold 6.30 electrons, and dxy + dx²−y² − (dxz + dyz)/2 − dz² is −0.09, with z along the axis of Vzz. These counts move charge from anions to cations, so they compare only between sites with like neighbours, and to about 0.03 electron. A positive imbalance makes Vzz more positive, but uneven p orbitals, which aren't counted, often outweigh it.", "At Si1, Si2 and Si3, a coarser mesh of k-points may change the gradient by up to a quarter, or by 0.04 × 10²¹ V/m² where it is small."]}, "run_times": {"this_property": ["Our DFT code, r²SCAN single point with electric field gradients, 2 runs (40 atoms, 800 eV cutoff): 62 s (80 k-points) and 84 s (160 k-points) on 16 vCPUs (AMD EPYC).", "Our DFT code, r²SCAN single point (40 atoms, 160 k-points): 46 s on 16 vCPUs (AMD EPYC).", "Together these used 51 vCPU-minutes."]}}